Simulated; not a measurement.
{"formula": "Fe3OF7", "space_group": "Cc", "property": "band gap", "method": {"name": "HSE06, without phonons or spin–orbit coupling", "program": "dft", "known_error": "In our tests on 44 magnetic insulators of 3d metals, HSE06 missed the measured gap, mostly an edge of absorption, by 0.7 eV on average, and was usually too wide."}, "notes": ["Excitations within a partly filled d shell can absorb light far below this gap.", "Coordinates of k are in the reciprocal axes of the conventional cell.", "The remaining notes are on the crystal's structure and ground state.", "r²SCAN+U can choose the wrong magnetic order, or give one to a crystal that really has none."], "structure": {"cell": {"a": 10.692, "b": 5.72, "c": 10.39, "beta": 109.52}, "sites": [["Fe", "4a", 0, 0.0057, 0], ["Fe", "4a", 0.002, 0.2815, 0.2654], ["Fe", "4a", 0.2429, 0.2288, 0.5051], ["O", "4a", 0.1082, 0.0379, 0.3885], ["F", "4a", 0.0913, 0.2432, 0.1324], ["F", "4a", 0.1237, 0.2288, 0.6147], ["F", "4a", 0.1318, 0.4831, 0.3874], ["F", "4a", 0.366, 0.0243, 0.6397], ["F", "4a", 0.3676, 0.263, 0.4061], ["F", "4a", 0.3813, 0.4673, 0.6254], ["F", "4a", 0.3928, 0.2605, 0.8822]], "relaxed_in": "r²SCAN+U (U = 2.5 eV on Fe)", "starting_structure": "a calculated one from the Alexandria database"}, "values": {"band_gap_eV": 4.01, "gap_type": "direct", "valence_top_at": "Γ", "conduction_bottom_at": "Γ", "least_direct_gap_eV": 4.01, "sizes_of_the_largest_moments_within_atomic_spheres_μB": {"Fe": 4.06, "F": 0.18, "O": 0.12}}, "ground_state": {"method": "r²SCAN+U", "program": "dft", "energy_above_hull_meV_per_atom": 149, "band_gap_eV": 2.84, "magnetic_order": "antiferromagnetic"}, "notes_on_the_results": {"notes": ["The conduction bands are as low at the zone-boundary point k = (1, 0, −0.5), to within 0.01 eV."]}, "run_times": {"this_property": ["HSE06 single point with band energies (22 atoms, 24 k-points, bands at 3 k-points, spin-polarised): 72 s on 16 vCPUs (AMD EPYC)."]}}